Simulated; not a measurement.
{"formula": "La6CoAu2", "space_group": "P2_1/c", "property": "relaxed structure and formation energy", "method": {"name": "r²SCAN", "program": "our DFT code", "known_error": "On alloys and other crystals with few anions or none in our tests, it missed measured formation enthalpies by 0.05 eV per atom and volumes by 1.5% on average. Its competing phases and elements may have used any of our builds. Put on one zero, their energies agreed within 0.13 meV per atom in nine of ten, but about one magnetic run in fifty ended in another state."}, "notes": ["A learned potential took the relaxation's first steps, and DFT finished it. No distortion of lower symmetry was looked for, except any that an order of spins or orbitals brings, so the crystal may be unstable against one.", "The values with spin–orbit coupling rest on a further run, with no atom moved. All the others leave it out. In our tests on six compounds, our DFT code and VASP differed by 0.01 eV per atom on average in the coupling's effect on the formation energy.", "The hull is built from a list of measured and predicted phases of these elements, in the same method. Most of those were relaxed by a learned potential and then loosely by DFT, which in a few left the potential's cell as it was.", "In our tests the cohesive energies of 22 transition metals missed by 0.4 eV per atom on average, and a compound carries its elements' errors in proportion.", "The states at the Fermi level are averaged over about 0.1 eV.", "A label such as La1 counts that element's sites, in the structure's order.", "The formation energy is relative to double hcp La, ferromagnetic fcc Co (lower in r²SCAN than its usual form) and fcc Au.", "Our list of phases has no other structure of this formula, so none was compared.", "r²SCAN puts the magnetic metals Cr, Fe and Co too low in energy beside many of their compounds, so one that has been made can seem unstable, most of all where that element is among its competing phases. In our tests, the formation energies of CoSb, Co₂P, Zr₂Co, HfCo₂, FeGe, FeSi and Cr₃Si lay about 0.1 to 0.2 eV per atom above measured ones, but those of Pt's alloys with Cr or Fe (CrPt₃, FePt, FePt₃ and Fe₃Pt) lay about as far below."], "values": {"formation_energy_eV_per_atom": -0.408, "energy_above_hull_meV_per_atom": 32, "cohesive_energy_eV_per_atom": 4.31, "band_gap_eV": 0.0, "states_at_fermi_level_per_eV_per_atom": 0.9, "unenhanced_sommerfeld_coefficient_mJ_per_K2_per_mol_of_atoms": 2.13, "density_g_per_cm3": 7.59, "volume_Å3_per_atom": 31.28, "magnetic_order": "none", "formation_energy_with_spin_orbit_eV_per_atom": -0.424, "band_gap_with_spin_orbit_eV": 0.0, "states_at_fermi_level_with_spin_orbit_per_eV_per_atom": 0.92, "dimensions_of_bonding": 3, "is_polar": false, "nearest_neighbours_Å": {"La–Co": 2.64, "La–Au": 3.09}, "neighbours": {"La1": "1 Co at 2.79 Å, 2 Au at 3.11 Å and 10 La at 3.77 to 4.11 Å", "La2": "1 Co at 2.74 Å, 2 Au at 3.13 and 3.14 Å and 9 La at 3.79 to 4.02 Å", "La3": "1 Co at 2.64 Å, 3 Au (1 at 3.09, 1 at 3.22 and 1 at 3.51 Å) and 10 La at 3.77 to 4.20 Å", "Co": "6 La (2 at 2.64, 2 at 2.74 and 2 at 2.79 Å) [octahedron, angles 87 to 93°]", "Au": "7 La at 3.09 to 3.51 Å"}, "lowest_mixture_of_other_formulas": [{"formula": "La2Au", "space_group": "Pnma", "share_of_atoms": 0.667, "formation_energy_eV_per_atom": -0.632, "structure_is_from": "the Materials Project"}, {"formula": "La4Co", "space_group": "I4_1/amd", "share_of_atoms": 0.185, "formation_energy_eV_per_atom": -0.05, "structure_is_from": "Alexandria"}, {"formula": "LaCo", "space_group": "P6_3/mmc", "share_of_atoms": 0.148, "formation_energy_eV_per_atom": -0.07, "structure_is_from": "our own calculations"}], "energy_above_that_mixture_meV_per_atom": 32}, "structure": {"cell": {"a": 7.123, "b": 7.473, "c": 12.375, "beta": 121.28}, "sites": [["La", "4e", 0.1234, 0.0278, 0.2538], ["La", "4e", 0.2496, 0.6958, 0.0672], ["La", "4e", 0.3502, 0.1909, 0.0559], ["Co", "2a", 0, 0, 0], ["Au", "4e", 0.3127, 0.0918, 0.7683]], "relaxed_in": "r²SCAN", "before_relaxation": {"source": "a calculated one from the Alexandria database", "space_group": "P2_1/c", "cell": {"a": 7.072, "b": 7.532, "c": 12.348, "beta": 121.02}, "sites": [["La", "4e", 0.1221, 0.0281, 0.2532], ["La", "4e", 0.2405, 0.6914, 0.0637], ["La", "4e", 0.3592, 0.1917, 0.0566], ["Co", "2a", 0, 0, 0], ["Au", "4e", 0.3166, 0.0973, 0.7677]]}}, "notes_on_the_results": {"notes": ["No lower state came from starting with parallel or opposed spins."]}, "run_times": {"relaxation_and_ground_state": ["The learned potential PET-OMat, first guess at the structure, which DFT may not use (18 atoms): 11 s on 4 vCPUs (AMD EPYC).", "Our DFT code, r²SCAN single point (18 atoms, 24 k-points, spin-polarised): 1.7 min on 4 vCPUs (AMD EPYC).", "Our DFT code, r²SCAN single point, 13 runs (18 atoms): from 11 s (60 k-points, light settings) to 95 s (168 k-points) on 16 vCPUs, summing to 9.9 min.", "Our DFT code, r²SCAN relaxation (18 atoms, 72 k-points, 10 steps): 66 s on 16 vCPUs (AMD EPYC).", "Our DFT code, r²SCAN single point with band energies (18 atoms, 90 k-points, bands at 144 k-points): 49 s on 16 vCPUs (AMD EPYC).", "Our DFT code, r²SCAN single point with density of states (18 atoms, 36 k-points, 288-point k-mesh for the density of states): 31 s on 16 vCPUs (AMD EPYC).", "Our DFT code, r²SCAN+SOC single point with density of states (18 atoms, 36 k-points, 288-point k-mesh for the density of states): 2.3 min on 16 vCPUs (AMD EPYC).", "Together these used 4.0 vCPU-hours."]}}